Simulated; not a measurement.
{"formula": "Mg2CoRh5B2", "space_group": "P4/mbm", "property": "a calculation that gave no result", "of": {"calculation": "small strains"}, "method": {"name": "small strains, for the crystal as relaxed in r²SCAN", "program": "The DFT code for the ground state"}, "notes": ["The remaining notes are on the crystal's structure and ground state.", "r²SCAN can give a metal moments that are too large, or that the real one lacks, and can choose the wrong order."], "structure": {"cell": {"a": 9.312, "c": 2.901}, "sites": [["Mg", "4g", 0.1761, 0.6761, 0], ["Co", "2a", 0, 0, 0], ["Rh", "2c", 0, 0.5, 0.5], ["Rh", "8j", 0.0712, 0.2151, 0.5], ["B", "4g", 0.3734, 0.8734, 0]], "relaxed_in": "r²SCAN", "starting_structure": "a calculated one from the Materials Cloud three-dimensional crystals database, as copied in the data set Massive Atomic Diversity"}, "ground_state": {"method": "r²SCAN", "program": "dft", "energy_above_hull_meV_per_atom": 0, "magnetic_order": "ferromagnetic"}, "notes_on_the_results": {"notes": ["A strained cell's electrons did not reach self-consistency."]}, "run_times": {"this_calculation": ["r²SCAN relaxation in a fixed cell for the elastic constants, 2 runs (20 atoms, 1,472 k-points, spin-polarised, 5 steps): 14 to 99 min each on 16 vCPUs (AMD EPYC).", "r²SCAN relaxation in a fixed cell for the elastic constants, with its SCF unconverged, 4 runs (20 atoms, 1,472 k-points, spin-polarised): 13 to 29 min each on 16 vCPUs (AMD EPYC), summing to 84 min.", "Together these used 52 vCPU-hours."]}}